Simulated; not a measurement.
{"formula": "K4LiReO6", "space_group": "C2/m", "property": "orbital make-up of the electronic states", "method": {"name": "r²SCAN, with Löwdin's projections of the states", "program": "our DFT code", "known_error": "In our tests on 61 crystals, our DFT code and VASP agreed within 0.05 eV on a centre and 1 point on a share nine times in ten, but another choice of orbitals often changes a share by 10 to 60% of itself, and typically moves a centre by 0.1 eV, or by 0.3 for an early metal's d and 0.7 for a metal's p."}, "notes": ["Our DFT code projects the states on free atoms' orbitals, made orthogonal by Löwdin's method, and our own script averages over energy, so counts and shares are approximate.", "A shell's centre is the mean energy of the middle 80% of its filled states, over all its element's atoms, and its marks are the means around their 10% and 90% points. Its count includes its share of the bonds, so a formally empty shell has one too.", "What a shell has below the lowest energy that is counted, as in the 2s bands of N, O and F, is left out, so its count can be short.", "Energies are from the valence-band top, and states are counted down to −12 eV, or −17 for K 3p. A shell may have gaps between its marks, so its centre is a mean and needn't be a level. Weight in a distant band can pull a mark far out, and the centre too.", "The shares of the highest filled and the lowest empty state are means over any states that are degenerate with them. Those within 0.3 eV can differ, since a flatter band nearby can outweigh that state.", "The rest of the states lies in shells that aren't named, such as most elements' outer s, or in no orbital, as between the atoms. Most metals' empty p shells aren't projected on, so their neighbours' counts and shares take in part of that weight.", "These states are calculated without spin–orbit coupling, which would split Re 5d.", "The remaining notes are on the crystal's structure and ground state.", "The gap in r²SCAN is typically 20 to 30% too narrow, by our tests."], "values": {"filled_shells": {"K 3p": {"electrons_per_atom": 5.9, "centre_eV": -12.18, "lower_mark_eV": -12.8, "upper_mark_eV": -11.9}, "Re 5d": {"electrons_per_atom": 3.8, "centre_eV": -4.39, "lower_mark_eV": -4.7, "upper_mark_eV": -4.2}, "O 2p": {"electrons_per_atom": 5.0, "centre_eV": -1.7, "lower_mark_eV": -4.4, "upper_mark_eV": -0.2}}, "shares_within_0.3_eV_of_the_valence_band_top_percent": {"O 2p": 98, "the rest": 2}, "shares_within_0.3_eV_of_the_conduction_band_bottom_percent": {"Re 5d": 53, "O 2p": 36, "the rest": 10}, "shares_of_the_highest_filled_state_percent": {"O 2p": 99, "the rest": 1}, "shares_of_the_lowest_empty_state_percent": {"Re 5d": 53, "O 2p": 32, "the rest": 16}}, "structure": {"cell": {"a": 6.301, "b": 10.809, "c": 6.169, "beta": 120.77}, "sites": [["K", "4g", 0, 0.3231, 0], ["K", "4h", 0, 0.1672, 0.5], ["Li", "2a", 0, 0, 0], ["Re", "2d", 0, 0.5, 0.5], ["O", "4i", 0.3334, 0, 0.6762], ["O", "8j", 0.2234, 0.3779, 0.7259]], "relaxed_in": "r²SCAN", "starting_structure": "a calculated one from the Open Quantum Materials Database"}, "ground_state": {"method": "r²SCAN", "program": "our DFT code", "energy_above_hull_meV_per_atom": 54, "magnetic_order": "none"}, "notes_on_the_results": {"notes": ["The highest energy at which K 3p holds most of the states is −11.64 eV, and the next band begins 6.80 eV above that."]}, "run_times": {"this_property": ["Our DFT code, r²SCAN single point with density of states (12 atoms, 5×5×5 k-mesh, 12×12×12 k-mesh for the density of states): 27 s on 16 vCPUs (Intel Xeon)."]}}